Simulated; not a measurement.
{"formula": "Rb2CoCl4", "space_group": "Pnma", "property": "magnetic ordering temperature, exchange couplings and magnons", "method": {"name": "r²SCAN+U+rVV10 (U = 2.3 eV on Co) fit to collinear orders' energies, with a classical Monte Carlo", "program": "The DFT code and UppASD 6.0.2", "known_error": "On oxides and fluorides with a U it was mostly too low, and came within a quarter of the measured ordering temperature for 7 of 9 in our first test but only 1 of 11 in a second, where it gave 0.1 to 2 times the measured one, and it was far too high for a ferromagnetic iodide."}, "notes": ["These values belong to the calculated collinear order, which may well not be the real one, and another order would have others.", "The couplings are from the energies of collinear orders, with the relaxed crystal held. 15 runs were made, in cells of up to 56 atoms. The k-meshes have 8 to 12 points.", "The model leaves out anisotropy, which can hold a collinear order against a small gain.", "The Curie–Weiss temperature is much rougher than an ordering temperature, and can have the wrong sign where couplings compete.", "A coupling's neighbours are the number of such pairs that an atom of its first site has, on average.", "With the same couplings, quantum spins S would have mean-field and Curie–Weiss temperatures (S + 1)/S times as large as these classical ones.", "With a U the couplings and magnons may still be too strong. Classical spins order too low, which can hide that in the temperature.", "The remaining notes are on the crystal's structure and ground state.", "In our tests on five chlorides and bromides, the gap in r²SCAN with a U was up to 1.5 eV too narrow.", "r²SCAN+U+rVV10 can choose the wrong magnetic order, or give one to a crystal that really has none."], "caution": "Some of these results are doubtful; see the notes after them.", "structure": {"cell": {"a": 9.249, "b": 7.089, "c": 12.511}, "sites": [["Rb", "4c", 0.019, 0.25, 0.1742], ["Rb", "4c", 0.3724, 0.25, 0.9132], ["Co", "4c", 0.2747, 0.25, 0.5755], ["Cl", "4c", 0.1839, 0.25, 0.4068], ["Cl", "4c", 0.5186, 0.25, 0.5914], ["Cl", "8d", 0.1767, -0.0064, 0.6539]], "relaxed_in": "r²SCAN+U+rVV10 (U = 2.3 eV on Co)", "starting_structure": "a measured one from the Crystallography Open Database"}, "values": {"curie_temperature_K": null, "mean_field_temperature_K": null, "curie_weiss_temperature_K": -4.9, "model_keeps_the_order": false, "magnon_bandwidth_meV": null, "mean_spins_with_what_they_induce_μB": {"Co": 3.0}, "chief_couplings": [{"pair": "Co–Co", "distance_Å": 5.79, "neighbours": 2, "spins": "half opposed", "J_meV": -0.01}, {"pair": "Co–Co", "distance_Å": 6.36, "neighbours": 2, "spins": "half opposed", "J_meV": 0.01}, {"pair": "Co–Co", "distance_Å": 6.48, "neighbours": 2, "spins": "half opposed", "J_meV": -0.19}, {"pair": "Co–Co", "distance_Å": 7.09, "neighbours": 2, "spins": "parallel", "J_meV": -0.38}, {"pair": "Co–Co", "distance_Å": 7.2, "neighbours": 4, "spins": "half opposed", "J_meV": -0.04}, {"pair": "Co–Co", "distance_Å": 9.25, "neighbours": 2, "spins": "parallel", "J_meV": 0.0}, {"pair": "Co–Co", "distance_Å": 9.37, "neighbours": 2, "spins": "half opposed", "J_meV": 0.0}]}, "ground_state": {"method": "r²SCAN+U+rVV10", "program": "dft", "energy_above_hull_meV_per_atom": 1, "magnetic_order": "ferrimagnetic", "kind_of_order_is_decided_in_this_method": false}, "notes_on_the_results": {"notes": ["They are fitted to E = −Σ J e·e over pairs of unit vectors, so a positive J favours parallel spins. There are 7 couplings, out to 9.4 Å, which take in those of longer bonds. The fit misses the energies by 0.00 meV per spin, where those energies span 1.0 meV per spin. One of the orders lies 0.76 meV per spin below the calculated order.", "All of one atom's couplings add up to: Co −0.74 meV. In such a sum each counts as positive where it favours this order. In the model, parallel spins lie 0.26 meV per spin above this order, with the structure held.", "Cooled in UppASD, the model ends in a spiral or canted state, 0.79 meV per spin below this order. In that state the Co–Co pairs at 6.48 Å that are parallel in this order have a mean cosine of −0.17, and the Co–Co pairs at 7.09 Å that are parallel in this order have a mean cosine of −0.94.", "In a classical Monte Carlo (UppASD) the cooled state orders at 1.2 K, against 3.2 K in mean field. Since that state isn't the collinear order that was calculated, neither of its temperatures is given as a value. In a ferrimagnet the Curie–Weiss temperature describes only the susceptibility far above the transition, and says little about the transition itself.", "The remaining notes are on the crystal's structure and ground state.", "An atom of Co has a shortest bond of 2.26 Å, against 2.08 in the starting structure.", "The magnetic order is undecided, since the lowest states are too close to rank with confidence.", "The gap depends on the order: in r²SCAN+U+rVV10 and on the same k-points, another state, with opposed spins and no net moment, has a gap that is 0.07 eV wider."]}, "run_times": {"this_property": ["r²SCAN+U+rVV10 single point, 15 runs (spin-polarised): from 15 s (28 atoms, 12 k-points) to 50 s (56 atoms, 8 k-points) on 16 vCPUs (AMD EPYC), summing to 7.3 min.", "UppASD, classical Heisenberg Monte Carlo temperature scan with the model's ground state (4 spins and 32 couplings per cell, supercells of some thousands of spins): 55 s on 16 vCPUs (AMD EPYC).", "Together these used 2.2 vCPU-hours."]}}